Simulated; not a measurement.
{"formula": "Na3ScPu2Te6", "space_group": "C2/m", "property": "refractive index and optical absorption", "method": {"name": "r²SCAN+rVV10 by independent particles, moved to HSE06's gap, without excitons, local fields, phonons or spin–orbit coupling", "program": "dft", "known_error": "We have no test on magnets, and in our tests on 54 other crystals with direct gaps over 1.2 eV, it missed the refractive index measured below the gap by 3% on average."}, "notes": ["Spin–orbit coupling, which is left out, splits a partly filled f shell, and may change the gap and this spectrum markedly.", "The onsets share the error of HSE06's gap. We have no test on such magnets, and in our tests on four magnetic dioxides of actinides HSE06 missed the measured gap by 0.3 eV on average.", "The remaining notes are on the crystal's structure and ground state.", "A partly filled 5f shell has several states in r²SCAN, and a calculation can end in one that is up to 0.1 eV per atom above the lowest, with another gap and another ranking of the magnetic orders.", "With moments on an open 5f shell, the gap in r²SCAN+rVV10 was typically one to two thirds of HSE06's in our tests, both without spin–orbit coupling, which may narrow them.", "r²SCAN+rVV10 can choose the wrong magnetic order, or give one to a crystal that really has none."], "caution": "Some of these results are doubtful; see the notes after them.", "values": {"refractive_index_at_long_wavelengths": 2.58, "electronic_permittivity": 6.65, "refractive_index_at_589_nm": 2.91, "refractive_index_at_589_nm_by_polarisation": {"nearly perpendicular to the ab plane": 2.61, "along b": 3.04, "at 5° from a": 3.08}, "birefringence_at_long_wavelengths": 0.248, "birefringence_at_589_nm": 0.469, "abbe_number": null, "onset_of_direct_absorption_at_1_per_μm_eV": 2.13, "onset_above_band_gap_eV": 0.45, "onset_of_direct_absorption_at_10_per_μm_eV": 2.84, "direct_absorption_at_589_nm_per_μm": 0.77, "efficiency_of_an_ideal_solar_cell_0.5_μm_thick_by_direct_absorption_percent": 16.0}, "structure": {"cell": {"a": 7.616, "b": 13.349, "c": 7.789, "beta": 109.43}, "sites": [["Na", "2a", 0, 0, 0], ["Na", "4g", 0, 0.3277, 0], ["Sc", "2d", 0, 0.5, 0.5], ["Pu", "4h", 0, 0.1658, 0.5], ["Te", "4i", 0.2616, 0, 0.7346], ["Te", "8j", 0.2362, 0.3415, 0.7332]], "relaxed_in": "r²SCAN+rVV10", "starting_structure": "a calculated one from the Alexandria database"}, "ground_state": {"method": "r²SCAN+rVV10", "program": "dft", "energy_above_hull_meV_per_atom": 6, "magnetic_order": "antiferromagnetic"}, "notes_on_the_results": {"notes": ["Every transition is moved up by 1.22 eV, which makes the least direct gap 1.82 eV, as in HSE06. The band gap in HSE06 is 1.67 eV, and without phonons nothing is absorbed between the two.", "The transition across r²SCAN+rVV10's least direct gap is forbidden or nearly so: its Kane energy 2|p|²/m is under 0.01 eV. The first transition at that point whose mean Kane energy is 1 eV or more lies 1.14 eV higher.", "Direct absorption that is under 1 per μm, but can still matter in a thick piece, begins at the least direct gap of 1.82 eV.", "Some polarisation reaches 1 per μm at 2.06 eV, and at 2.28 eV all of them do, a spread of 0.21 eV. The first polarisation lies at 6° from a and the last nearly perpendicular to the ab plane, 89° apart.", "Up to 9 eV, the mean ε₂, smoothed by 0.1 eV, has peaks of 5.9 at 3.2 eV, 7.4 at 4.0 eV and 8.0 at 7.0 eV.", "Light of 589 nm lies above the direct gap, so the index there is the real part of a complex one, which we haven't tested and which can change fast with the wavelength. The mean index rises by 0.2809 from 656 to 486 nm, for an Abbe number of 6.8, which doesn't count, since the crystal absorbs at or near those wavelengths.", "Sunlight (AM1.5G) offers 23.2 mA/cm² above the band gap of 1.67 eV, of which a film 500 nm thick on a mirror, with no reflection at its front, absorbs 12.8 by direct transitions. With only the radiative loss of a perfect absorber with that gap, a film's efficiency would be 16.0%. That is as uncertain as the absorption near the edge.", "The shift exceeds the gap that it corrects, so the strength of the absorption near the edge is uncertain. Where that absorption is strong, the index is uncertain too, even at long wavelengths. In a magnet one shift for all transitions is crude, and those within an ion's own shell, which colour many such crystals, are missing. With Pu, spin–orbit coupling could lower the edge by anything from almost nothing to about 1.2 eV, and no value from this spectrum is corrected for that. If p, d or f levels of Pu and Te form a band edge, spin–orbit coupling mixes them, which can brighten a weak or forbidden transition, though not one that parity forbids, and can shrink the spread between polarisations. r²SCAN+rVV10 misplaces the f levels of Pu, so the transitions from or to them are unreliable.", "The remaining notes are on the crystal's structure and ground state.", "The ground state's moments on plutonium are the spins alone, without the orbital moments that spin–orbit coupling brings. The real moments on plutonium, and their order, may be quite different, or they may vanish.", "The ground state's band edges weren't searched for again with spin–orbit coupling, so its gap with that may be too wide."]}, "run_times": {"this_property": ["HSE06 single point with band energies, 2 runs (24 atoms, 12 k-points, bands at 3 k-points, spin-polarised): 28 to 79 min each on 32 vCPUs (Intel Xeon).", "PBEsol+U single point, 2 runs (24 atoms, 4 k-points, spin-polarised): 37 s to 2.1 min each on 4 vCPUs (Intel Xeon).", "PBEsol+U search for the lowest filling of the orbitals (24 atoms, 4 k-points, spin-polarised, light settings): 14 min on 4 vCPUs (Intel Xeon).", "r²SCAN+rVV10 single point with independent-particle optics, 2 runs (24 atoms, 80 k-points, spin-polarised): 3.9 min (1 k-point for the optics, 97 empty bands) and 91 min (188 empty bands, k·p interpolation between the k-points) on 16 vCPUs (Intel Xeon).", "Together these used 84 vCPU-hours."]}}